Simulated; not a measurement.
{"formula": "VPd9Al2", "space_group": "P4/mmm", "property": "plasma frequency and Fermi velocity", "method": {"name": "r²SCAN", "program": "The DFT code and BoltzTraP2 26.3.1", "known_error": "In our tests on 28 metals, its plasma frequencies missed the measured ones by 13% in the median and were mostly too high, most of all in the magnets Fe and FeSn, at 1.7 and 2.6 times the measured."}, "notes": ["BoltzTraP2 interpolated the bands from 1014 irreducible k-points. The sums over the Fermi surface are at 300 K, without spin–orbit coupling. The plasma frequency is Drude's, unscreened. All electrons are taken to have one mean free path λ, which isn't calculated. Correlations that make electrons heavier are left out.", "These are the figures of the magnetic order that is given, and can change much with that order.", "The remaining notes are on the crystal's structure and ground state.", "r²SCAN can give a metal moments that are too large, or that the real one lacks, and can choose the wrong order."], "values": {"plasma_frequency_eV": 2.85, "rms_fermi_velocity_1e5_m_per_s": 2.8, "resistivity_times_mean_free_path_1e-16_ohm_m2": 19.2, "lowest_plasma_frequency_eV": 2.05, "highest_plasma_frequency_eV": 3.18, "resistivity_times_mean_free_path_along_best_axis_1e-16_ohm_m2": 16.1, "resistivity_times_mean_free_path_along_worst_axis_1e-16_ohm_m2": 30.6}, "structure": {"cell": {"a": 3.867, "c": 11.619}, "sites": [["V", "1a", 0, 0, 0], ["Pd", "1c", 0.5, 0.5, 0], ["Pd", "2e", 0, 0.5, 0.5], ["Pd", "2h", 0.5, 0.5, 0.3319], ["Pd", "4i", 0, 0.5, 0.1643], ["Al", "2g", 0, 0, 0.3384]], "relaxed_in": "r²SCAN", "starting_structure": "a calculated one, made by putting other elements into a structure from the Materials Project or the Crystallography Open Database and relaxing it with the learned potential PET-OMat"}, "ground_state": {"method": "r²SCAN", "program": "dft", "energy_above_hull_meV_per_atom": 16, "magnetic_order": "antiferromagnetic"}, "notes_on_the_results": {"notes": ["The plasma frequency is 3.18 eV in the ab plane and 2.05 along c, with a root mean square of 2.85. On their own k-mesh, these sums have 0.58 states per eV and atom at the Fermi level.", "The resistivity times λ is 16.1 × 10⁻¹⁶ Ω m² in the ab plane and 30.6 along c, with a harmonic mean of 19.2."]}, "run_times": {"this_property": ["r²SCAN single point with band energies, 18 runs (24 atoms, 294 k-points, spin-polarised): from 44 s (bands at 32 k-points) to 2.4 min (bands at 160 k-points) on 16 vCPUs (AMD EPYC), summing to 30 min.", "BoltzTraP2, band interpolation and Boltzmann transport, 5 runs (24 atoms): from 6 s (28 bands, 32 irreducible k-points) to 23 s (30 bands, 1,014 irreducible k-points) on 4 vCPUs (AMD EPYC), summing to 54 s.", "Together these used 8.0 vCPU-hours."]}}